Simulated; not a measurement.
{"formula": "Rh2CrGa", "space_group": "I4/mmm", "property": "altermagnetism and spin splitting", "method": {"name": "r²SCAN", "program": "dft", "known_error": "Its classing of a given order agreed with a second analysis for all 137 antiferromagnets in our tests, so it is as sure as the calculated order and structure."}, "notes": ["In the calculated order, spins are opposed in half of the Cr–Cr pairs at 4.08 Å and in half at 4.36 Å. The real crystal's pattern can be another.", "The remaining notes are on the crystal's structure and ground state.", "r²SCAN can give a metal moments that are too large, or that the real one lacks, and can choose the wrong order."], "values": {"is_altermagnet": false, "largest_spin_moment_within_a_sphere_μB": 2.77}, "structure": {"cell": {"a": 4.076, "c": 6.538}, "sites": [["Rh", "4d", 0, 0.5, 0.25], ["Cr", "2a", 0, 0, 0], ["Ga", "2b", 0, 0, 0.5]], "relaxed_in": "r²SCAN", "starting_structure": "a calculated one from the Open Quantum Materials Database"}, "ground_state": {"method": "r²SCAN", "program": "dft", "energy_above_hull_meV_per_atom": 0, "magnetic_order": "antiferromagnetic"}, "notes_on_the_results": {"notes": ["It isn't an altermagnet, since a translation takes one spin's atoms to the other's, which makes the two spins' bands the same at every k-point. None of the orders that were searched is one."]}}